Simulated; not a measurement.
{"formula": "Mg2ZnSeS2", "space_group": "Cmc2_1", "property": "point defect", "of": {"defect": "Mg vacancy"}, "method": {"name": "HSE06 supercell at one k-point, with the atoms held where r²SCAN left them after a search in PBEsol, and corrected for its size", "program": "VASP 6.6.1, with our DFT code for the band gap and the permittivities, and pydefect 0.10.1 for the correction", "known_error": "This sort of defect wasn't checked systematically, but donors' levels deeper than 0.1 eV were 0.3 eV from measured ones on average, and anion vacancies' 0.5 eV; it binds localised holes less deeply than our study in r²SCAN, by up to 2 eV in the widest gaps."}, "notes": ["Charges from +4 to −2 were calculated, in a supercell of 48 atoms whose images lie 9.6 Å apart. There, at one mean-value k-point, away from Γ, VASP relaxed 52 defect structures with PBEsol, and then, with r²SCAN, the best at each charge that the defect held. A relaxation stops, often at its first step in the second functional, once it is predicted to gain under 4 meV more in the first or 8 meV in the second, and that gain is counted. One that runs out of steps may have up to 50 meV left. The size correction (after Kumagai and Oba) uses a static permittivity of 7.0 to 7.6 by axis.", "The remaining notes are on the crystal's structure and ground state.", "The gap in r²SCAN is typically 20 to 30% too narrow, by our tests."], "caution": "Some of these results are doubtful; see the notes after them.", "values": {"host_band_gap_eV": 3.81, "stable_charges": [2, 0, -1, -2], "transition_levels": [{"charges": "+2/0", "above_valence_band_eV": 1.1, "below_conduction_band_eV": 2.71}, {"charges": "0/-1", "above_valence_band_eV": 1.46, "below_conduction_band_eV": 2.35}, {"charges": "-1/-2", "above_valence_band_eV": 1.53, "below_conduction_band_eV": 2.28}]}, "structure": {"cell": {"a": 11.991, "b": 6.971, "c": 6.532}, "sites": [["Mg", "8b", 0.1706, 0.1625, 0], ["Zn", "4a", 0, 0.3251, 0.4845], ["Se", "4a", 0, 0.3421, 0.8607], ["S", "8b", 0.163, 0.1692, 0.3759]], "relaxed_in": "r²SCAN", "starting_structure": "a calculated one from the Alexandria database"}, "ground_state": {"method": "r²SCAN", "program": "our DFT code", "energy_above_hull_meV_per_atom": 36, "magnetic_order": "none"}, "notes_on_the_results": {"notes": ["VASP then ran HSE06 on seven of the defect's structures and on the perfect cell, with the atoms held. Those are the states that were stable in r²SCAN or might become so, and the hybrid hasn't tested any other charge. The valence-band top is the perfect cell's highest level, moved by r²SCAN's step from its k-point to the true top, and the gap of 3.8 eV is HSE06's by our DFT code.", "As the Fermi level rises through the gap, the defect's charge goes from +2 to 0, then −1, then −2. (+2/0) lies 1.10 eV above the valence-band top and 2.71 eV below the conduction-band bottom. It takes more than one electron at once (negative U), and there the charge +1 lies 0.46 eV higher. (0/−1) lies 1.46 eV above the valence-band top and 2.35 eV below the conduction-band bottom. (−1/−2) lies 1.53 eV above the valence-band top and 2.28 eV below the conduction-band bottom.", "Counting from the valence-band top, the study from r²SCAN's energies, in the same gap, has (+2/−1) unsettled at 1.00 eV; (−1/−2) at 1.98 eV. That study's energy at a charge of −1 isn't plain r²SCAN's, whose self-interaction tends to spread a carrier. The trapped hole's energy is taken from its orbital, as calculated in the same structure without that carrier.", "At a charge of −2, its 3 nearest S (at first 2.45 Å away) move about 0.05 Å outwards, and its nearest Se (at first 2.57 Å away) moves about 0.15 Å inwards. At a charge of −1, with one unpaired electron and 77% of the atoms' spin on one Se, its 3 nearest S (at first 2.45 Å away) move by under 0.05 Å on average, and its nearest Se (at first 2.57 Å away) moves about 0.15 Å outwards. At a charge of 0, one S atom nearby moves 1.3 Å, and then has 1 Se at 2.27 Å and 2 Mg at 2.54 Å. At a charge of +2, one Se atom nearby moves 3.1 Å, into the empty site, and then has 3 S at 2.46 to 2.49 Å.", "With self-interaction taken out, the study in r²SCAN traps a hole 1.98 eV from the valence-band top, at a charge of −1. Methods can differ by half an eV or more on such a carrier, even on one structure.", "At a charge of +4, +2 and 0 at least one starting structure didn't settle, or rearranged the whole cell, and is left out. At a charge of 0 or above, the vacancy's holes can bond the anions around it in many ways. So further starting structures brought those anions together, or moved one towards the empty site. The most promising new structures, if any, were also relaxed in r²SCAN, and count where it finds them clearly lower. A still lower one isn't ruled out.", "At a charge of +2 it has in effect become Se on Mg's site beside a vacancy of Se. No barrier to that change was calculated, so a plain vacancy may persist, with other levels. Only the nearest neighbours are listed, so longer bonds may be left out.", "The charge −1 is stable by only 0.04 eV, which is within this method's error, so it may not be stable at all. HSE06 often makes so wide a gap too narrow, by a few tenths of an eV or, in the widest, by over 2 eV, so levels may lie further from one edge or both than is given, and one just inside the true gap may be missed."]}, "run_times": {"this_property": ["Our DFT code, r²SCAN single point (12 atoms, 36 k-points): 14 s on 4 vCPUs (Intel Xeon Platinum 8259CL).", "Our DFT code, HSE06 single point (12 atoms, 3×3×3 k-mesh): 29 s on 16 vCPUs (AMD EPYC).", "Our DFT code, r²SCAN single point with band energies (12 atoms, 105 k-points, bands at 4 k-points): 11 s on 4 vCPUs (Intel Xeon 6975P-C).", "Our DFT code, r²SCAN DFPT Γ-point phonons, permittivity and Born charges with their ground state (12 atoms, 36 k-points, further k-points of its own for the field's response): 39 s on 16 vCPUs (AMD EPYC).", "pydefect, finite-size charge corrections, 60 runs: 2 to 4 s each on 4 vCPUs (AMD EPYC), summing to 2.3 min.", "Its runs, timed or not, include those on the perfect crystal, and the semilocal search for the defect's structures."]}}